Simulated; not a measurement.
{"formula": "AgPd2Te6", "space_group": "C2/m", "property": "Bader charges", "method": {"name": "r²SCAN+rVV10, with Bader's analysis of the density", "program": "our DFT code", "known_error": "In our tests on over 100 crystals, our DFT code's and VASP's mean charges of an element differed by 0.01 e in the median, and by about 0.3 e at most, in perchlorates, where our DFT code's match a calculation with all the electrons."}, "notes": ["Sites are numbered by element in the order of the structure's list, and are given only where an element's atoms differ by 0.05 e or more.", "A Bader charge is not an oxidation state: in a salt it's usually smaller, and in an alloy it also counts how the atoms share the space.", "Our own script averages the atoms' charges, and gives any maximum of the density on a bond between two like atoms of a non-metal or metalloid to those atoms.", "Electrons between the atoms, as in an electride, count as an atom's unless the density has a maximum there.", "The values leave out spin–orbit coupling."], "values": {"mean_charges_e": {"Ag": 0.15, "Pd": -0.15, "Te": 0.03}, "charges_of_unlike_sites_e": {"Te1": 0.13, "Te2": 0.01, "Te3": -0.06}, "mean_basin_volumes_Å3": {"Ag": 19.7, "Pd": 18.4, "Te": 32.2}}, "structure": {"cell": {"a": 11.33, "b": 4.198, "c": 11.783, "beta": 116.96}, "sites": [["Ag", "2a", 0, 0, 0], ["Pd", "4i", 0.3303, 0, 0.663], ["Te", "4i", 0.1067, 0, 0.4465], ["Te", "4i", 0.24, 0, 0.2297], ["Te", "4i", 0.4338, 0, 0.1311]], "relaxed_in": "r²SCAN+rVV10", "starting_structure": "a calculated one from the Alexandria database"}, "ground_state": {"method": "r²SCAN+rVV10", "program": "our DFT code", "energy_above_hull_meV_per_atom": 82, "magnetic_order": "none"}, "run_times": {"this_property": ["Our DFT code, r²SCAN+rVV10 single point with Bader charges (9 atoms, 400 k-points): 24 s on 16 vCPUs (AMD EPYC)."]}}